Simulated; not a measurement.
{"material": "amorphous SiO₂/largely crystalline HfO₂ with an oxide layer of 75% Sr and 25% Ba", "family": "dipole layers between amorphous silica and largely crystalline hafnia", "design": {"dopant": "Ba", "codopant": "Sr", "share": 75}, "added_cations_1e14_per_cm2": {"Ba": 1.81, "Sr": 5.44}, "method": "Learned potentials made this structure. NEP89 quenched the two films, and PET-MAD relaxed them, and then, with every mass set to 25 u, melted the middle of the stack at 5000 K, held it at 3200 K for 4.5 ps, cooled it to 1400 K in 9 ps and then to 100 K, and relaxed it. r²SCAN at 500 eV (PAW, Γ point, dipole correction) then relaxed it for up to 12 steps, towards 0.12 eV/Å. Atoms tagged 0 stayed where the potentials put them, and those tagged 2 moved as one body. The undoped stacks' and crystalline oxides' values were calculated beforehand in the DFT code, with the same PAW files. A threshold shift is the vacuum step of a blank, which is the same stack with a layer of HfO₂, less this stack's.", "check_against_measurements": "This method missed its check: for six elements, differences between mean shifts were 0.32 V off, where 0.25 was allowed and predicting no change gives 0.44. That supports a large change's direction, and not its size. The other quantities are unchecked. No measured shift was compared for Ba. Measured with Sr alone, in other stacks: the most negative of five caps of unknown dose (Kirsch et al., Applied Physics Letters, 2008), whose shifts were 0.25 to 0.6 V in size (Sivasubramani et al., VLSI Symposium 2007).", "limits": "There is no silicon channel, gate metal or fixed charge, and the layer was put at the interface by hand. The potentials have no explicit long-range electrostatics. PET-MAD's energies favour large dipoles more than r²SCAN's do, so it probably exaggerates differences between layers. The slab's free faces can set its gap. The melt's height is fixed by an assumed volume for each oxide, which the added thickness mostly repeats.", "note": "This is one small glass. Its step scatters from glass to glass by 0.6 to 1.2 V, depending on the layer, so only the mean of many is a prediction. A state's shares are as the DFT code divides it among the atoms, and another division would give other shares.", "zero_of_the_shifts": "The blank only adds HfO₂ to HfO₂, which should shift nothing, yet its vacuum step lies 0.26 ± 0.05 V from that of the stack with no layer, for an unknown cause. So the zero of these shifts is unsure by about that much, and those from the blank were mostly more negative than the measured ones.", "threshold_shift_of_all_cells_V": {"mean": -1.08, "standard_error": 0.088, "cells": 127, "mean_from_the_stack_with_no_layer": -0.823}, "r2SCAN": {"vacuum_step_hafnia_less_silica_eV": -0.369, "slab_gap_eV": 3.886, "highest_filled_state_shares": {"O": 0.93, "Si": 0.01, "Hf": 0.04, "Sr": 0.01, "Ba": 0.01}, "lowest_empty_state_shares": {"O": 0.61, "Si": 0.1, "Hf": 0.13, "Sr": 0.13, "Ba": 0.03}, "threshold_shift_V": -1.276, "largest_force_left_eV_per_angstrom": 0.083, "dopants": {"Ba": {"effective_coordination_number": 6.43, "oxygen_bond_angstrom": 2.743, "share_of_its_oxygens_on_Si": 0.67, "share_of_its_oxygens_on_Hf": 0.5}, "Sr": {"effective_coordination_number": 5.17, "oxygen_bond_angstrom": 2.525, "share_of_its_oxygens_on_Si": 0.57, "share_of_its_oxygens_on_Hf": 0.54}}, "Si_O_Si_bridges": 40, "oxygens_on_one_Si": 16, "O_O_bonds": 0}, "structure_from_the_learned_potentials": {"cell_angstrom": [10.5, 10.5, 29.0], "elements": "O O O O O O Si Si Si O O O Si O Si Si Si Si O O O O O Si O O O Si O O Si O O O Si O O O Si O O Si O O O O O Si Si O Si O O O O O Si O O Si O Si O Si Si Si O O Si O O O O Hf Hf O Hf Hf O O Hf O O O Hf O O O O O O O Hf O Hf O O O O O Hf Hf O O O Hf Hf Hf O Hf O Hf O O O Hf O Hf O O O O O Hf O O O O O Hf O O Hf O Hf O O O Hf O O Hf Hf O O Sr O Ba O O Sr O O O Ba Sr Sr Sr O Sr", "tags": "1100110000001101000110000111010110110110110000010000101110000101010101111222211212222121212221212122212221121111211212122121111222121111111122121111111111111111", "positions_angstrom": [[2.266, 9.661, 11.594], [3.426, 5.347, 10.686], [2.245, 6.961, 5.88], [9.739, 0.756, 5.093], [0.761, 1.241, 10.97], [6.712, 10.153, 10.279], [4.377, 3.445, 6.661], [8.325, 4.834, 6.442], [2.793, 5.748, 6.808], [3.972, 4.904, 6.029], [1.731, 2.239, 8.731], [9.006, 8.667, 5.421], [2.005, 7.327, 17.14], [3.951, 7.891, 10.327], [6.05, 4.673, 8.669], [7.044, 0.717, 11.56], [5.438, 9.182, 6.497], [8.047, 7.608, 6.218], [8.058, 1.578, 6.864], [3.598, 3.486, 12.798], [0.421, 9.427, 9.761], [2.16, 9.079, 7.63], [0.265, 2.458, 6.67], [9.608, 6.411, 8.452], [4.755, 3.789, 8.221], [7.104, 3.911, 9.666], [1.865, 5.439, 12.906], [8.973, 9.248, 13.17], [3.973, 8.956, 5.822], [8.488, 4.141, 11.915], [6.451, 1.424, 6.742], [5.864, 1.52, 12.211], [10.314, 9.71, 12.349], [10.213, 9.863, 7.3], [8.377, 3.302, 10.556], [9.833, 3.184, 9.752], [1.187, 9.284, 5.223], [5.575, 6.064, 9.388], [0.791, 10.146, 11.164], [9.506, 5.06, 7.554], [9.241, 6.303, 9.986], [2.689, 4.475, 11.924], [5.422, 9.258, 8.14], [1.712, 4.614, 7.28], [3.032, 2.526, 6.547], [6.487, 8.022, 6.091], [5.645, 2.652, 6.03], [3.955, 6.436, 9.64], [9.346, 2.083, 6.004], [3.34, 6.514, 8.121], [2.411, 8.58, 6.094], [6.914, 4.845, 7.288], [8.112, 1.724, 10.875], [8.411, 7.38, 7.827], [8.659, 7.727, 12.725], [7.758, 10.252, 12.667], [0.826, 2.595, 10.088], [0.404, 7.352, 8.224], [8.251, 6.157, 5.504], [1.647, 2.975, 7.302], [6.047, 0.08, 5.938], [3.798, 9.276, 11.199], [5.942, 1.275, 8.274], [6.137, 4.786, 16.787], [10.173, 9.781, 5.679], [5.522, 10.494, 9.19], [8.738, 3.546, 5.52], [4.192, 10.478, 10.108], [0.667, 8.96, 8.244], [5.189, 5.73, 17.679], [6.544, 8.817, 15.697], [9.022, 9.534, 14.756], [10.004, 4.632, 17.297], [2.069, 4.485, 22.374], [9.066, 4.479, 22.381], [0.317, 0.343, 22.083], [0.322, 7.068, 23.476], [7.356, 10.465, 19.263], [3.366, 1.919, 16.136], [7.32, 5.594, 22.096], [7.318, 0.092, 15.589], [7.32, 0.345, 22.09], [5.572, 5.924, 23.907], [0.302, 3.065, 21.892], [3.818, 1.815, 23.476], [0.393, 2.935, 18.93], [2.067, 0.675, 23.893], [0.537, 8.022, 17.383], [5.566, 3.113, 23.86], [1.892, 9.12, 20.156], [2.077, 8.368, 23.839], [3.836, 8.317, 21.887], [0.314, 1.816, 23.475], [0.757, 1.994, 16.269], [3.827, 7.07, 23.475], [6.797, 3.61, 17.798], [9.073, 8.366, 23.853], [4.444, 7.09, 19.701], [2.073, 5.928, 23.899], [2.061, 3.115, 23.842], [5.573, 9.73, 22.371], [10.418, 8.672, 19.25], [9.069, 0.67, 23.9], [3.822, 0.345, 22.081], [5.577, 8.366, 23.85], [7.252, 3.252, 19.746], [5.113, 2.002, 16.976], [5.572, 4.479, 22.383], [3.118, 8.448, 17.643], [3.883, 1.922, 19.965], [3.976, 3.253, 18.524], [3.854, 5.276, 19.236], [5.564, 0.67, 23.898], [8.895, 4.411, 20.195], [9.942, 6.792, 19.555], [7.316, 1.816, 23.483], [5.696, 9.54, 20.134], [9.068, 9.729, 22.374], [5.953, 1.667, 19.907], [9.075, 5.923, 23.904], [3.826, 3.066, 21.894], [3.756, 0.516, 18.423], [3.824, 5.592, 22.091], [2.072, 0.545, 16.835], [7.212, 5.494, 15.86], [5.666, 4.567, 20.261], [5.177, 3.789, 15.897], [9.06, 3.113, 23.858], [7.314, 3.063, 21.898], [2.071, 9.734, 22.367], [8.574, 1.774, 19.035], [0.319, 5.591, 22.09], [3.76, 8.916, 19.496], [2.116, 4.66, 20.257], [0.208, 1.31, 19.999], [6.607, 0.51, 17.492], [8.266, 8.798, 18.471], [9.257, 10.129, 20.32], [0.292, 4.997, 19.163], [2.388, 6.845, 15.675], [0.316, 8.316, 21.89], [7.325, 7.07, 23.482], [9.667, 2.652, 17.172], [7.326, 8.314, 21.892], [2.088, 1.369, 20.492], [10.181, 5.85, 12.094], [2.082, 5.97, 18.134], [6.798, 3.417, 13.818], [4.597, 9.217, 12.563], [1.53, 3.709, 11.006], [7.313, 7.667, 10.618], [8.388, 1.931, 15.825], [5.726, 1.186, 15.132], [2.537, 10.052, 15.29], [2.416, 4.307, 15.357], [7.023, 6.932, 19.839], [8.56, 7.485, 16.222], [4.244, 8.356, 15.035], [0.519, 0.156, 18.38], [3.812, 1.08, 13.52]]}, "structure_after_r2SCAN": {"cell_angstrom": [10.5, 10.5, 29.0], "elements": "O O O O O O Si Si Si O O O Si O Si Si Si Si O O O O O Si O O O Si O O Si O O O Si O O O Si O O Si O O O O O Si Si O Si O O O O O Si O O Si O Si O Si Si Si O O Si O O O O Hf Hf O Hf Hf O O Hf O O O Hf O O O O O O O Hf O Hf O O O O O Hf Hf O O O Hf Hf Hf O Hf O Hf O O O Hf O Hf O O O O O Hf O O O O O Hf O O Hf O Hf O O O Hf O O Hf Hf O O Sr O Ba O O Sr O O O Ba Sr Sr Sr O Sr", "tags": "1100110000001101000110000111010110110110110000010000101110000101010101111222211212222121212221212122212221121111211212122121111222121111111122121111111111111111", "positions_angstrom": [[2.234, 9.658, 11.556], [3.478, 5.301, 10.585], [2.245, 6.961, 5.88], [9.739, 0.756, 5.093], [0.842, 1.316, 10.982], [6.696, 10.148, 10.247], [4.377, 3.445, 6.661], [8.325, 4.834, 6.442], [2.793, 5.748, 6.808], [3.972, 4.904, 6.029], [1.731, 2.239, 8.731], [9.006, 8.667, 5.421], [1.827, 7.558, 16.675], [3.903, 7.889, 10.282], [6.05, 4.673, 8.669], [6.978, 0.77, 11.48], [5.438, 9.182, 6.497], [8.047, 7.608, 6.218], [8.058, 1.578, 6.864], [3.434, 3.517, 12.649], [0.412, 9.494, 9.728], [2.16, 9.079, 7.63], [0.265, 2.458, 6.67], [9.608, 6.411, 8.452], [4.755, 3.789, 8.221], [7.093, 3.902, 9.657], [1.85, 5.608, 12.706], [8.908, 9.374, 13.082], [3.973, 8.956, 5.822], [8.582, 4.145, 11.811], [6.451, 1.424, 6.742], [5.732, 1.606, 11.91], [10.214, 9.844, 12.239], [10.213, 9.863, 7.3], [8.401, 3.283, 10.484], [9.793, 3.094, 9.604], [1.187, 9.284, 5.223], [5.596, 6.09, 9.35], [0.785, 10.215, 11.127], [9.506, 5.06, 7.554], [9.242, 6.308, 9.981], [2.598, 4.549, 11.779], [5.422, 9.258, 8.14], [1.712, 4.614, 7.28], [3.032, 2.526, 6.547], [6.487, 8.022, 6.091], [5.645, 2.652, 6.03], [3.974, 6.443, 9.606], [9.346, 2.083, 6.004], [3.34, 6.514, 8.121], [2.411, 8.58, 6.094], [6.914, 4.845, 7.288], [8.122, 1.717, 10.843], [8.411, 7.38, 7.827], [8.559, 7.871, 12.613], [7.645, 10.412, 12.712], [0.796, 2.63, 10.039], [0.404, 7.352, 8.224], [8.251, 6.157, 5.504], [1.647, 2.975, 7.302], [6.047, 0.08, 5.938], [3.759, 9.286, 11.122], [5.942, 1.275, 8.274], [5.91, 4.965, 16.294], [10.173, 9.781, 5.679], [5.496, 10.503, 9.177], [8.738, 3.546, 5.52], [4.128, 10.483, 10.023], [0.667, 8.96, 8.244], [4.882, 5.912, 17.093], [6.449, 8.925, 15.378], [9.017, 9.634, 14.657], [9.884, 4.848, 16.764], [1.916, 4.731, 21.87], [8.913, 4.725, 21.876], [0.164, 0.59, 21.578], [0.169, 7.314, 22.971], [7.215, 10.703, 18.857], [3.244, 2.023, 15.71], [7.167, 5.84, 21.591], [7.207, 0.192, 15.241], [7.167, 0.591, 21.585], [5.418, 6.171, 23.402], [0.148, 3.311, 21.387], [3.665, 2.062, 22.971], [0.235, 3.186, 18.462], [1.914, 0.922, 23.388], [0.385, 8.277, 16.937], [5.413, 3.359, 23.355], [1.743, 9.337, 19.65], [1.924, 8.614, 23.334], [3.683, 8.564, 21.383], [0.16, 2.063, 22.97], [0.652, 2.19, 15.804], [3.674, 7.316, 22.97], [6.614, 3.849, 17.328], [8.92, 8.612, 23.348], [4.347, 7.318, 19.176], [1.92, 6.175, 23.394], [1.907, 3.361, 23.337], [5.419, 9.976, 21.866], [10.272, 8.908, 18.79], [8.916, 0.916, 23.396], [3.668, 0.591, 21.576], [5.424, 8.613, 23.346], [7.106, 3.493, 19.253], [4.983, 2.137, 16.569], [5.419, 4.726, 21.879], [2.958, 8.666, 17.175], [3.725, 2.144, 19.502], [3.786, 3.467, 18.058], [3.698, 5.505, 18.77], [5.41, 0.916, 23.394], [8.738, 4.661, 19.688], [9.742, 7.019, 19.024], [7.163, 2.062, 22.978], [5.538, 9.776, 19.67], [8.915, 9.976, 21.869], [5.798, 1.91, 19.416], [8.922, 6.169, 23.4], [3.673, 3.312, 21.39], [3.629, 0.706, 17.986], [3.671, 5.838, 21.586], [1.921, 0.684, 16.389], [6.991, 5.668, 15.367], [5.512, 4.817, 19.753], [5.008, 3.899, 15.437], [8.906, 3.36, 23.354], [7.161, 3.309, 21.393], [1.917, 9.98, 21.863], [8.42, 2.015, 18.57], [0.165, 5.837, 21.585], [3.624, 9.134, 19.025], [1.954, 4.9, 19.768], [0.051, 1.562, 19.535], [6.472, 0.685, 17.094], [8.116, 9.038, 18.033], [9.118, 10.381, 19.843], [0.143, 5.235, 18.66], [2.167, 7.055, 15.215], [0.163, 8.562, 21.385], [7.171, 7.316, 22.977], [9.563, 2.843, 16.697], [7.173, 8.561, 21.388], [1.932, 1.587, 20.015], [10.11, 5.95, 12.153], [1.904, 6.214, 17.677], [6.721, 3.477, 13.526], [4.631, 9.257, 12.429], [1.39, 3.863, 10.866], [7.31, 7.704, 10.502], [8.262, 2.074, 15.414], [5.612, 1.296, 14.769], [2.367, 10.179, 14.86], [2.31, 4.449, 15.137], [6.906, 7.168, 19.355], [8.444, 7.563, 15.905], [4.149, 8.442, 14.756], [0.348, 0.406, 17.917], [3.666, 1.185, 13.258]]}, "run_times": ["melt and quench of 2 cells with the learned potential PET-MAD, 64 runs (160 atoms): 2,636 to 7,212 s each on 4 vCPUs (AMD EPYC, Intel Xeon).", "r²SCAN relaxation, 127 runs (160 atoms): 93 to 1,221 s each on 16 vCPUs (AMD EPYC, Intel Xeon).", "HSE06 single point, 4 runs (160 atoms): 686 to 1,504 s each on 16 vCPUs (AMD EPYC, Intel Xeon)."]}